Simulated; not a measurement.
{"formula": "Ti2Ga", "space_group": "P6_3/mmc", "property": "relaxed structure and ground state", "method": {"name": "SCAN", "program": "VASP 6.6.1", "in_general": "The crystal is relaxed with density functional theory in VASP, a plane-wave PAW code, using SCAN, a meta-GGA functional, with spin. DFT starts from a learned potential's guess (PET-MAD or PET-OMat) where that lies near the starting structure, and from the starting structure too where the guess goes far. A few collinear magnetic orders are tried wherever a moment survives, and the relaxation keeps the starting symmetry unless such an order lowers it. All this is at 0 K, for perfectly ordered crystals, without zero-point energy, spin–orbit coupling, a Hubbard U or long-range dispersion forces. VASP gives the energies, forces and stresses, and our own optimiser moves the atoms and the cell, with the stress corrected for the finite cutoff."}, "values": {"volume_Å3_per_atom": 15.95, "density_g_per_cm3": 5.74, "formation_energy_eV_per_atom": -0.477, "band_gap_eV": 0.0, "magnetic_order": "antiferromagnetic", "net_spin_moment_μB_per_formula_unit": 0.0, "largest_atomic_spin_moment_μB": 0.64}, "structure": {"cell": {"a": 4.513, "c": 5.425}, "sites": [["Ti", "2a", 0, 0, 0], ["Ti", "2c", "1/3", "2/3", 0.25], ["Ga", "2d", "1/3", "2/3", 0.75]], "relaxed_in": "SCAN", "starting_structure": "a measured one from the Crystallography Open Database", "before_relaxation": {"space_group": "P6_3/mmc", "cell": {"a": 4.51, "c": 5.5}, "sites": [["Ti", "2a", 0, 0, 0], ["Ti", "2c", "1/3", "2/3", 0.25], ["Ga", "2d", "1/3", "2/3", 0.75]]}}, "measured": ["Measured at an unlisted temperature: a = 4.510 Å and c = 5.500 Å (Poroshkovaya Metallurgiya, page 90, 1983; COD 1522382). The relaxed volume is 1.2% smaller."], "notes_on_the_results": {"notes": ["Relaxed Ti₂Ga: space group P6_3/mmc, 6 atoms in the primitive cell, 15.95 Å³ per atom, 5.74 g/cm³", "Neighbours: Ti1 has 8 Ti (2 at 2.71 and 6 at 2.94 Å) and 6 Ga at 2.94 Å. Ti2 has 5 Ga (3 at 2.61 and 2 at 2.71 Å) and 6 Ti at 2.94 Å. Ga has 11 Ti (3 at 2.61, 2 at 2.71 and 6 at 2.94 Å). The shortest Ga–Ga distance is 3.76 Å.", "Formation energy: −0.477 eV per atom, from ω-Ti (space group P6/mmm, ferrimagnetic in SCAN, unlike the real metal; SCAN puts this form 27 meV per atom lower than hcp Ti) and α-Ga (space group Cmce).", "Magnetism: antiferromagnetic, with no net moment. Spins are opposed in all of the Ti1–Ti1 pairs at 2.71 Å. The spins form alternating (001) layers, 2.7 Å apart. The moments within atomic spheres, whose radii are about 0.4 of each atom's shortest bond and so grow with it, are Ti1 ±0.64 μB.", "No state is clearly lower than this one, of those found from eight collinear starts. On the structure relaxed from parallel spins, rougher runs with fewer k-points give the states these energies in meV per magnetic atom, by the share of Ti1–Ti1 pairs that are opposed: all at 2.70 Å and 1/3 at 4.52 Å, −4.7; this order (all at 2.70 Å and none at 4.52 Å), −2.5; all at 2.70 Å and 2/3 at 4.52 Å, −0.8; parallel (0.4 μB on Ti), 0. With each relaxed and with the full k-points, this state lies 5.6 meV per magnetic atom below parallel spins. The list leaves out further states, from +2.1 up. The atoms that count as magnetic here are half of the Ti.", "Band gap (SCAN): none, so it is a metal. The density of states at the Fermi level, averaged over about 0.1 eV, is 1.39 per eV per atom."]}, "run_times": {"this_calculation": ["VASP, SCAN single point, 6 runs (light settings): from 2.6 min (6 atoms, 294 k-points) to 12 min (12 atoms, 147 k-points, spin-polarised) on 4 vCPUs (AMD EPYC), summing to 46 min.", "VASP, SCAN single point, 7 runs (spin-polarised): from 5.0 min (6 atoms, 648 k-points) to 84 min (12 atoms, 144 k-points, light settings) on 16 vCPUs (AMD EPYC), summing to 2.8 h.", "VASP, SCAN single point (24 atoms, 288 k-points, spin-polarised): 1.7 h on 32 vCPUs (AMD EPYC).", "The learned potential PET-OMat, finite-difference Hessian to precondition DFT's relaxation, 5 runs: from 7 s (6 atoms) to 14 s (24 atoms) on 4 vCPUs, summing to 52 s.", "VASP, SCAN relaxation, 4 runs (6 atoms, spin-polarised): from 9.6 min (294 k-points, 3 steps) to 19 min (1,152 k-points, 3 steps) on 16 vCPUs, summing to 58 min.", "VASP, SCAN relaxation (24 atoms, 48 k-points, spin-polarised, 4 steps): 79 min on 32 vCPUs (AMD EPYC).", "VASP, SCAN single point with band energies (6 atoms, 1,152 k-points, bands at 162 k-points, spin-polarised): 12 min on 16 vCPUs (AMD EPYC).", "Together these used 161 vCPU-hours."]}}